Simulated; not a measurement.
{"formula": "K4N2Br3", "space_group": "C2/c", "property": "electric field gradients and quadrupole couplings", "method": {"name": "r²SCAN+rVV10", "program": "dft", "known_error": "In our tests on 74 crystals, none a known magnet or with a U, 83 quadrupole couplings lay typically 10% from the measured ones, but small ones can be far off, and in four salts with nearly degenerate d orbitals Fe's Mössbauer splittings were mostly 1.6 to 3 times too large."}, "notes": ["The gradients are for atoms at rest. Vzz is the tensor's principal value of largest size. A coupling is the size of eQVzz/h, for the isotope's tabulated quadrupole moment Q (Stone, IAEA, INDC(NDS)-0833, 2021). A site's number counts its element's sites in the structure's order.", "The gradients are those of the magnetic state, whose order, uneven filling of the orbitals or slight distortion can give a site a gradient or an asymmetry that the structure's symmetry forbids. Where it makes a site's atoms differ, the largest is given. An NQR line leaves out the hyperfine field of that order, which would split it.", "The remaining notes are on the crystal's structure and ground state.", "r²SCAN+rVV10 can choose the wrong magnetic order, or give one to a crystal that really has none."], "caution": "Some of these results are doubtful; see the notes after them.", "values": {"sites": {"K1": {"Vzz_1e21_V_per_m2": 1.5, "asymmetry": 0.31, "isotope": "39K", "quadrupole_coupling_size_MHz": 2.18, "highest_NQR_line_MHz": 1.11}, "K2": {"Vzz_1e21_V_per_m2": -1.03, "asymmetry": 0.72, "isotope": "39K", "quadrupole_coupling_size_MHz": 1.5, "highest_NQR_line_MHz": 0.81}, "N": {"Vzz_1e21_V_per_m2": 9.87, "asymmetry": 0.05, "isotope": "14N", "quadrupole_coupling_size_MHz": 4.88, "highest_NQR_line_MHz": 3.72}, "Br1": {"Vzz_1e21_V_per_m2": -4.58, "asymmetry": 0.48, "Vzz_axis": "at 48° to its shortest bond (to K)", "isotope": "79Br", "quadrupole_coupling_size_MHz": 34.2, "highest_NQR_line_MHz": 17.7}, "Br2": {"Vzz_1e21_V_per_m2": -2.31, "asymmetry": 0.92, "Vzz_axis": "at 35° to its shortest bond (to K)", "isotope": "79Br", "quadrupole_coupling_size_MHz": 17.3, "highest_NQR_line_MHz": 9.77}}}, "structure": {"cell": {"a": 15.352, "b": 8.781, "c": 8.165, "beta": 92.59}, "sites": [["K", "8f", 0.0506, 0.226, 0.0116], ["K", "8f", 0.2193, 0.4268, 0.303], ["N", "8f", 0.2243, 0.2908, 0.968], ["Br", "4e", 0, 0.5114, 0.25], ["Br", "8f", 0.1321, 0.1023, 0.3876]], "relaxed_in": "r²SCAN+rVV10", "starting_structure": "a calculated one from the Alexandria database"}, "ground_state": {"method": "r²SCAN+rVV10", "program": "dft", "energy_above_hull_meV_per_atom": 63, "magnetic_order": "ferromagnetic", "kind_of_order_is_decided_in_this_method": false}, "notes_on_the_results": {"notes": ["By Löwdin's projections, Br1's p orbital along the axis of Vzz holds 1.94 electrons, and the two across it 1.92 each on average; Br2's p orbital along the axis of Vzz holds 1.93 electrons, and the two across it 1.93 each on average. These counts move charge from anions to cations, so they compare only between sites with like neighbours, and to about 0.03 electron. In our tests an imbalance of under 0.2 electron followed the gradient poorly.", "Where the asymmetry is near 1, Vzz's sign and axis say little.", "The remaining notes are on the crystal's structure and ground state.", "The magnetic order is undecided, since the lowest states are too close to rank with confidence.", "Where a spin is spread over several atoms, as here, the gap in r²SCAN+rVV10 was typically about half of HSE06's in our tests."]}, "run_times": {"this_property": ["r²SCAN+rVV10 single point with electric field gradients (18 atoms, 84 k-points, spin-polarised): 38 s on 16 vCPUs (Intel Xeon).", "r²SCAN+rVV10 single point (18 atoms, 84 k-points, spin-polarised): 47 s on 16 vCPUs (Intel Xeon).", "Together these used 23 vCPU-minutes."]}}